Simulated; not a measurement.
{"material": "amorphous Si₇₇N₂₃ at 2.402 g/cm³", "family": "covalent amorphous films", "design": {"base": "Si", "second": "N", "second_percent": 23, "third": null, "third_percent": 0, "fourth": null, "fourth_percent": 0, "packing": 95}, "nominal_atomic_percent": {"N": 23.0, "Si": 77.0}, "method": "One cell of this glass, which learned potentials quenched from the melt and DFT then relaxed. One cell's values scatter about the glass's. Springs hindered gas molecules from forming while it was hot, and where there is Si they also hinder any O from bonding to C or H. The density is an input. So fast a quench leaves far more dangling bonds than a real film has, and the composition may really crystallise or unmix. VASP then calculated the cells in r²SCAN+rVV10 at one k-point, without spin. A cell counts as relaxed if no force is over 0.15 eV/Å. A learned potential proposes how the ions follow a strain or a field, and directions in which it slides are pinned. That can leave one cell's modulus a fifth too high. The moduli are Voigt's averages, an upper bound. Neighbours are counted within 0.4 Å of the sum of their covalent radii but not across four-membered rings, and their means are over the atoms other than hydrogen. The mean bond length averages each kind of bond's median, and leaves out bonds to hydrogen. The formation energy is from the elements' crystals and molecules, whose runs had their own cutoff and k-meshes, with no correction. The electrons' responses are plain r²SCAN's. The spectrum is of independent electrons on a finer mesh, with the empty bands raised by HSE06's shift. The index is at 633 nm, from ε∞ in a finite field, with that spectrum's dispersion. A defect's absorption can pull a cell's index below √ε∞.", "check_against_measurements": {"summary": "Against measurements on deposited films, at their measured densities, this method's mean error, and its root-mean-square error in a change, were: Young's modulus 15% high and 31% (9 cases, and 4 with no value); index 31% high and 76% (10 cases, and 7 with no value); dielectric constant κ 4% low and 23% (13 cases, and 1 with no value). Over amorphous materials of all sorts, they were 1% high and 2% for 50 bond lengths, and 1% high and 13% for 53 coordination numbers. The index did no better than predicting no change. No formation energy or thermal conductivity was compared.", "properties": {"Young's modulus": {"bar": "missed, with an error in a change of 31%, against a bar of 22% and 143% for predicting no change", "least_change_taken_as_resolved": "37%"}, "dielectric constant κ": {"bar": "missed, with an error in a change of 23%, against a bar of 15% and 40% for predicting no change", "least_change_taken_as_resolved": "27%"}, "mean bond length": {"bar": "missed, with an error in a change of 2.7% among films, against a bar of 2% and 22% for predicting no change", "least_change_taken_as_resolved": "4%"}, "mean coordination number": {"bar": "missed, with an error in a change of 13% (15% among films), against a bar of 10% and 69% for predicting no change", "least_change_taken_as_resolved": "17%"}}, "failed": {"refractive index": "an error in a change of 76%, against a bar of 3.5% and 18% for predicting no change"}}, "atoms_in_the_cell": {"N": 22, "Si": 75}, "density_g_per_cm3": 2.402, "youngs_modulus_gpa": 132.823, "mean_coordination": 3.711, "mean_bond_length_angstrom": 2.152, "formation_energy_ev_per_atom": -0.195, "pressure_gpa": -2.452, "bulk_modulus_gpa": 78.694, "shear_modulus_gpa": 54.494, "hse06_gap_between_levels_at_gamma_ev": 0.378, "failures": ["It gave no response to a field. Its gap in r²SCAN is under 0.25 eV, which is too narrow for a finite field."], "structure_from_the_learned_potential": {"cubic_cell_side_angstrom": 11.862, "positions_angstrom": {"N": [[2.975, 3.703, 0.661], [0.286, 10.134, 3.855], [5.836, 7.202, 1.845], [6.417, 10.106, 5.482], [0.77, 7.354, 4.533], [0.805, 7.744, 2.1], [8.691, 9.906, 4.589], [7.997, 9.061, 1.967], [8.225, 6.393, 2.583], [0.193, 3.103, 1.651], [10.329, 7.179, 0.632], [4.408, 4.719, 2.807], [1.673, 5.098, 2.839], [0.82, 0.41, 1.934], [10.709, 5.345, 2.733], [4.225, 6.166, 0.344], [10.205, 8.182, 3.2], [0.586, 5.598, 0.387], [10.06, 10.978, 2.302], [2.46, 2.469, 3.222], [11.494, 1.257, 3.898], [3.379, 7.294, 3.07]], "Si": [[11.775, 3.06, 6.806], [8.942, 11.734, 1.111], [10.18, 4.497, 7.907], [11.121, 6.145, 9.312], [7.813, 9.844, 0.417], [3.913, 8.158, 6.48], [8.917, 11.243, 7.62], [2.314, 11.416, 7.62], [4.888, 1.085, 11.738], [11.458, 8.149, 7.878], [0.831, 1.918, 2.764], [0.251, 4.789, 1.902], [7.472, 5.957, 10.493], [6.698, 2.394, 9.113], [9.287, 0.713, 10.798], [0.671, 4.796, 10.712], [5.572, 10.506, 9.544], [2.648, 5.391, 9.166], [3.209, 11.686, 5.446], [4.871, 2.794, 7.702], [1.634, 4.96, 6.789], [9.852, 6.766, 2.241], [1.071, 0.642, 0.226], [4.943, 8.435, 8.572], [11.683, 2.706, 11.801], [7.659, 4.783, 3.028], [7.512, 3.267, 1.113], [3.568, 11.673, 9.684], [0.112, 6.658, 6.003], [0.229, 7.297, 0.544], [2.913, 3.948, 2.402], [11.529, 11.557, 3.017], [4.089, 10.324, 1.357], [3.817, 1.488, 3.907], [5.63, 9.446, 11.624], [7.851, 11.172, 5.46], [3.932, 5.798, 5.947], [1.766, 9.125, 7.108], [4.753, 5.106, 7.984], [5.448, 4.672, 4.246], [5.55, 2.535, 5.278], [10.409, 2.278, 4.854], [7.383, 1.217, 2.309], [2.867, 2.154, 11.682], [5.855, 3.156, 11.215], [3.581, 9.044, 3.291], [2.682, 7.823, 9.158], [4.739, 9.922, 5.152], [1.818, 9.972, 4.71], [9.164, 9.108, 10.334], [7.45, 0.148, 9.315], [7.844, 1.513, 4.63], [9.152, 8.913, 7.966], [9.796, 4.411, 3.969], [5.087, 0.489, 2.124], [6.481, 6.653, 8.469], [2.892, 2.075, 9.235], [7.379, 8.727, 4.933], [9.327, 2.97, 11.405], [4.409, 6.317, 2.1], [11.834, 8.469, 3.439], [1.752, 6.764, 3.2], [8.435, 3.951, 9.462], [0.82, 1.333, 8.157], [3.918, 4.667, 11.412], [7.993, 7.271, 6.699], [7.174, 7.746, 2.727], [10.837, 0.107, 9.048], [9.266, 9.609, 3.02], [2.414, 10.684, 11.508], [9.73, 5.75, 5.975], [1.276, 8.763, 10.836], [9.568, 6.965, 10.931], [5.731, 7.067, 0.067], [11.35, 9.778, 9.727]]}}, "structure_relaxed_by_dft": {"cubic_cell_side_angstrom": 11.862, "positions_angstrom": {"N": [[2.947, 3.719, 0.634], [0.281, 10.131, 3.833], [5.837, 7.234, 1.841], [6.436, 10.117, 5.491], [0.767, 7.346, 4.546], [0.8, 7.727, 2.116], [8.703, 9.89, 4.602], [8.014, 9.071, 1.96], [8.209, 6.404, 2.582], [0.189, 3.095, 1.653], [10.32, 7.186, 0.639], [4.401, 4.727, 2.789], [1.665, 5.093, 2.841], [0.836, 0.409, 1.929], [10.685, 5.333, 2.74], [4.247, 6.17, 0.332], [10.204, 8.174, 3.205], [0.563, 5.603, 0.398], [10.063, 10.987, 2.305], [2.479, 2.465, 3.204], [11.501, 1.268, 3.891], [3.377, 7.308, 3.047]], "Si": [[11.808, 3.059, 6.83], [8.95, 11.748, 1.127], [10.171, 4.46, 7.911], [11.072, 6.136, 9.309], [7.833, 9.843, 0.401], [3.916, 8.199, 6.418], [8.936, 11.224, 7.628], [2.294, 11.345, 7.597], [4.948, 1.077, 11.771], [11.437, 8.128, 7.917], [0.848, 1.919, 2.765], [0.233, 4.786, 1.916], [7.451, 5.965, 10.495], [6.696, 2.376, 9.156], [9.32, 0.712, 10.818], [0.631, 4.809, 10.724], [5.577, 10.51, 9.54], [2.678, 5.454, 9.174], [3.199, 11.664, 5.444], [4.884, 2.788, 7.718], [1.627, 4.962, 6.79], [9.84, 6.768, 2.244], [1.099, 0.673, 0.225], [4.926, 8.456, 8.511], [11.662, 2.702, 11.806], [7.648, 4.798, 3.019], [7.484, 3.286, 1.111], [3.546, 11.622, 9.602], [0.104, 6.654, 6.01], [0.22, 7.311, 0.556], [2.906, 3.956, 2.382], [11.541, 11.557, 3.014], [4.087, 10.337, 1.34], [3.805, 1.453, 3.89], [5.638, 9.462, 11.618], [7.877, 11.166, 5.469], [3.944, 5.83, 5.947], [1.785, 9.088, 7.097], [4.746, 5.109, 7.993], [5.416, 4.664, 4.248], [5.537, 2.506, 5.285], [10.455, 2.313, 4.864], [7.369, 1.225, 2.306], [2.919, 2.151, 11.668], [5.838, 3.165, 11.225], [3.571, 9.064, 3.269], [2.652, 7.867, 9.167], [4.763, 9.948, 5.111], [1.802, 9.935, 4.728], [9.164, 9.102, 10.315], [7.471, 0.115, 9.333], [7.831, 1.505, 4.632], [9.143, 8.88, 7.955], [9.771, 4.426, 3.993], [5.096, 0.476, 2.143], [6.459, 6.67, 8.469], [2.947, 2.011, 9.232], [7.378, 8.716, 4.949], [9.315, 2.985, 11.413], [4.415, 6.332, 2.085], [11.831, 8.462, 3.443], [1.758, 6.758, 3.213], [8.419, 3.947, 9.463], [0.862, 1.308, 8.144], [3.878, 4.7, 11.386], [7.974, 7.259, 6.703], [7.17, 7.773, 2.732], [10.875, 0.092, 9.074], [9.277, 9.61, 3.031], [2.432, 10.722, 11.484], [9.717, 5.743, 5.997], [1.288, 8.776, 10.882], [9.545, 6.963, 10.94], [5.735, 7.091, 0.06], [11.371, 9.741, 9.734]]}}, "run_times": ["melt and quenches on learned NEPs in LAMMPS, and an anneal on PET-MAD-S 1.6, 6 runs (97 to 103 atoms): 2,251 to 2,539 s each on 4 vCPUs (Intel Xeon).", "r²SCAN+rVV10 relaxation in VASP, 6 runs (97 to 103 atoms): 638 to 1,622 s each on 16 vCPUs (AMD EPYC, Intel Xeon).", "r²SCAN response to a field in VASP, with no result: 60 s on 16 vCPUs (AMD EPYC).", "r²SCAN+rVV10 elastic constants in VASP, 6 runs (97 to 103 atoms): 744 to 1,733 s each on 16 vCPUs (AMD EPYC, Intel Xeon).", "HSE06 levels in VASP, 4 runs (97 to 103 atoms): 112 to 133 s each on 16 vCPUs (AMD EPYC).", "r²SCAN optical spectrum in VASP, 4 runs (97 to 103 atoms): 366 to 695 s each on 16 vCPUs (AMD EPYC, Intel Xeon).", "r²SCAN response to a field in VASP, 3 runs (97 to 103 atoms): 2,268 to 2,997 s each on 16 vCPUs (AMD EPYC).", "r²SCAN+rVV10 force constants in VASP, 3 runs (97 to 103 atoms): 513 to 749 s each on 16 vCPUs (AMD EPYC, Intel Xeon)."]}